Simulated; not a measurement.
{"series": "Zn adatoms on metals' fcc (100) faces", "what_changes": "the substrate's metal", "about": "These values are gathered from the members' own records, and the series may have further members that aren't given here. A pair of members is compared in the methods that have both. The methods disagree on it if two put it in opposite orders, each by more than any stated margin, and it's otherwise too close to tell if one is within that margin. Signs are counted likewise. A percentage is null where the mean size is within the margin. Agreement between methods doesn't show that they're right.", "quantities": [{"quantity": "barrier for hopping, in the easiest direction, in eV", "methods_and_checks": ["Plane-wave PAW in the DFT code. Sites and paths were searched on a learned potential that was corrected to each member's first method, and were converged in every semilocal one, while any hybrid's values are single points. A barrier for hopping is the highest saddle on the lowest route that was found from the adatom's lowest site to a copy of it, less that site's energy. On flat faces, mostly of metals, r²SCAN+rVV10's barriers have a median error of 26% against 87 measurements, which misses our mark of 20%."], "members": [{"member": "Al(100)"}, {"member": "fcc Co(100)", "note": "Its own record lists a doubt.", "RPBE": 0.253, "r²SCAN+rVV10": 0.355}, {"member": "Ni(100)", "RPBE": 0.381, "r²SCAN+rVV10": 0.509}, {"member": "Cu(100)", "r²SCAN+rVV10": 0.383, "PBEsol": 0.384, "RPBE": 0.238}, {"member": "Rh(100)", "note": "Its own record lists a doubt.", "r²SCAN+rVV10": 0.661, "PBEsol": 0.65, "RPBE": 0.504}, {"member": "Pd(100)", "note": "Its own record lists a doubt.", "PBEsol": 0.78, "r²SCAN+rVV10": 0.774, "RPBE": 0.611}, {"member": "Ag(100)", "r²SCAN+rVV10": 0.373, "PBEsol": 0.407, "RPBE": 0.219}, {"member": "Ir(100)", "r²SCAN+rVV10": 0.761, "PBEsol": 0.74, "RPBE": 0.585}, {"member": "Au(100)", "note": "Its own record lists a doubt."}]}, {"quantity": "barrier for exchange with a surface atom, in eV", "methods_and_checks": ["Plane-wave PAW in the DFT code. Sites and paths were searched on a learned potential that was corrected to each member's first method, and were converged in every semilocal one, while any hybrid's values are single points. In an exchange the adatom takes a surface atom's place, and that atom becomes the adatom. On flat faces, mostly of metals, r²SCAN+rVV10's barriers have a median error of 26% against 87 measurements, which misses our mark of 20%."], "members": [{"member": "Al(100)", "r²SCAN+rVV10": 0.416, "PBEsol": 0.378, "RPBE": 0.351}, {"member": "Cu(100)", "r²SCAN+rVV10": 0.923, "PBEsol": 0.935, "RPBE": 0.765}, {"member": "Pd(100)", "note": "Its own record lists a doubt.", "PBEsol": 0.98, "r²SCAN+rVV10": 0.911, "RPBE": 0.762}, {"member": "Ag(100)", "r²SCAN+rVV10": 0.509, "PBEsol": 0.558, "RPBE": 0.323}, {"member": "Au(100)", "note": "Its own record lists a doubt.", "r²SCAN+rVV10": 0.267, "PBEsol": 0.332, "RPBE": 0.12}], "agreement": {"margin": 0.02, "all methods": {"on_each_member's_sign": {"agree": 5, "disagree": 0}, "on_each_pair's_order": {"agree": 8, "disagree": 1, "too_close_to_tell": 1}}, "PBEsol against r²SCAN+rVV10": {"on_each_member's_sign": {"agree": 5, "disagree": 0}, "on_each_pair's_order": {"agree": 9, "disagree": 0, "too_close_to_tell": 1}, "mean_difference": 0.0314, "mean_absolute_difference_as_percent_of_the_mean_size": 7.7, "mean_absolute_difference_in_changes_between_members_as_percent_of_their_mean_size": 14.8}, "RPBE against r²SCAN+rVV10": {"on_each_member's_sign": {"agree": 5, "disagree": 0}, "on_each_pair's_order": {"agree": 8, "disagree": 1, "too_close_to_tell": 1}, "mean_difference": -0.141, "mean_absolute_difference_as_percent_of_the_mean_size": 23.3, "mean_absolute_difference_in_changes_between_members_as_percent_of_their_mean_size": 14.0}}}, {"quantity": "adsorption energy, in eV", "methods_and_checks": ["Plane-wave PAW in the DFT code. Sites and paths were searched on a learned potential that was corrected to each member's first method, and were converged in every semilocal one, while any hybrid's values are single points. An adsorption energy is from the clean slab and the free atom, and is negative where the atom binds. Against 26 measured adsorption energies of metal atoms, nearly all on metals, r²SCAN+rVV10's median error is 26% (0.53 eV; always guessing the measured median gives 15%), and it binds too strongly in 21. That misses our mark of 10%."], "members": [{"member": "Al(100)", "r²SCAN+rVV10": -1.445, "PBEsol": -1.432, "RPBE": -0.771}, {"member": "fcc Co(100)", "note": "Its own record lists a doubt.", "RPBE": -1.017, "r²SCAN+rVV10": -1.697}, {"member": "Ni(100)", "RPBE": -1.328, "r²SCAN+rVV10": -2.225}, {"member": "Cu(100)", "r²SCAN+rVV10": -1.72, "PBEsol": -1.629, "RPBE": -0.841}, {"member": "Rh(100)", "note": "Its own record lists a doubt.", "r²SCAN+rVV10": -2.72, "PBEsol": -2.574, "RPBE": -1.71}, {"member": "Pd(100)", "note": "Its own record lists a doubt.", "PBEsol": -2.718, "r²SCAN+rVV10": -2.789, "RPBE": -1.797}, {"member": "Ag(100)", "r²SCAN+rVV10": -1.362, "PBEsol": -1.34, "RPBE": -0.556}, {"member": "Ir(100)", "r²SCAN+rVV10": -3.093, "PBEsol": -2.886, "RPBE": -2.002}, {"member": "Au(100)", "note": "Its own record lists a doubt.", "r²SCAN+rVV10": -2.066, "PBEsol": -1.981, "RPBE": -1.105}], "agreement": {"margin": 0.02, "all methods": {"on_each_member's_sign": {"agree": 9, "disagree": 0}, "on_each_pair's_order": {"agree": 35, "disagree": 1}}, "RPBE against r²SCAN+rVV10": {"on_each_member's_sign": {"agree": 9, "disagree": 0}, "on_each_pair's_order": {"agree": 35, "disagree": 1}, "mean_difference": 0.888, "mean_absolute_difference_as_percent_of_the_mean_size": 41.8, "mean_absolute_difference_in_changes_between_members_as_percent_of_their_mean_size": 23.0}, "PBEsol against r²SCAN+rVV10": {"on_each_member's_sign": {"agree": 7, "disagree": 0}, "on_each_pair's_order": {"agree": 21, "disagree": 0}, "mean_difference": 0.0907, "mean_absolute_difference_as_percent_of_the_mean_size": 4.2, "mean_absolute_difference_in_changes_between_members_as_percent_of_their_mean_size": 9.6}}}]}